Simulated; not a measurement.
{"title": "SiH₂* → SiH* + H*, bridging neighbouring atoms of two dimers in one row (Si and Si) on Si(001)-2×1, with one C atom just under the site", "sort": "decomposition of an adsorbed fragment", "process": "epitaxy on Si from the vapour, or its doping, pretreatment or contamination", "equation": "SiH₂* → SiH* + H*", "surface": "Si(001)-2×1, with one C atom just under the site: rows of dimers, eight to a cell. It is clean but for the reacting site. The site is neighbouring atoms of two dimers in one row (Si and Si), which the group bridges. In the equation, * marks a group on the surface.", "series": [{"series": "decomposition of an adsorbed fragment, as a guest atom changes (reaction: SiH₂* → SiH* + H*; crystal: Si; face: (001)-2×1; cover of the other sites: none; bridging neighbouring atoms of two dimers in one row (Si and Si))", "what_changes": "a guest atom", "here": "with one C atom just under the site"}, {"series": "decomposition of an adsorbed fragment, as the site changes (reaction: SiH₂* → SiH* + H*; crystal: Si; face: (001)-2×1; cover of the other sites: none; a guest atom: with one C atom just under the site)", "what_changes": "the site", "here": "bridging neighbouring atoms of two dimers in one row (Si and Si)"}], "method": {"slab": "The slab has 7 atomic layers, and was built at the bulk's r²SCAN+rVV10 lattice constants. Its lowest two layers are held, as is the underside's ending of H. The top's reconstruction and cover were chosen, and weren't tested against others. For this record DFT relaxed all but the 64 held atoms of the slab's 147 (Si₁₁₂CH₃₄), in a periodic cell of 15.37 by 15.37 Å at 90° (2.36 nm²) that is 25 Å high.", "dft": "Plane-wave PAW DFT in our DFT code, with a cutoff of 510 eV (around which the plane waves fade out), the single k-point (0.25, 0.25), Gaussian smearing of 0.02 eV and a dipole correction. Structures were converged on r²SCAN+rVV10's own forces, to 0.03 eV/Å unless a doubt says otherwise, by our optimiser, in which a learned potential only chooses the next point. Each energy is then a single point with a search for lower electronic states, magnetic ones included. The values in HSE06-D3(BJ), rev-vdW-DF2 and RPBE are such single points on r²SCAN+rVV10's structures, and not those methods' own minima or saddles. RPBE has no dispersion term, so can put a state that dispersion binds, as it does a large adsorbed molecule, far too high.", "search": "Paths were searched with the potential PET-MAD (PET-MAD-S 1.6, learned from r²SCAN without spin), with D3(BJ) added. From 4 choices of reacting atoms it relaxed 106 poses with the bonds half made, tried to climb from 12 of them to saddles, and drove the bonds from 10 other starts, and found 15 paths, repeats included. The choices were of these sorts: the group's H moves to a surface Si atom that is bonded to its site; the group's H moves to a surface Si atom that is three or more bonds from its site. 2 of the lowest paths were then tried in DFT. The record gives one that runs downhill from the gas if there is one, and otherwise the lowest, preferring those without side reactions. Each saddle has a negative curvature in DFT, and was followed down on both sides. A lower path, or another reaction altogether, may exist.", "zero_point_terms": "They are harmonic, from the vibrations of 8 atoms at and around the reacting bonds, with all the others held. Each is for r²SCAN+rVV10's own states, and needn't suit a method whose value is between others. ", "warnings": "The optimiser's points go through the program's interface for dynamics, which can warn of a trajectory's energy whenever the search jumps to an unrelated structure. A real change of electronic state at a given structure shows against its single point, and is then listed as a doubt."}, "known_errors": ["This sort of step missed our check against measurements. Against a barrier that we estimated from the measured lifetime of SiH₃ on Si(001) and an assumed prefactor, with zero-point terms added and the lowest of our mechanisms, r²SCAN+rVV10 was 0.34 eV too low (36% of its size). On the same structures the error was 0.34 eV (37%) in HSE06-D3(BJ), 0.53 eV (56%) in rev-vdW-DF2, 0.40 eV (43%) in RPBE.", "In 94 random steps of this kind, a second search with two to four times the tries found a path more than 0.1 eV lower, or one with no barrier, in 6, where barriers averaged 1.0 eV. Six slower ones hadn't ended, and neither search can find a mechanism that wasn't among its routes.", "On our structures, mostly of non-metals, VASP's single points repeated 133 of r²SCAN+rVV10's barriers to 0.008 eV on average (1% of their mean size), and 159 reaction energies to 0.012 eV (1%). A finer k-mesh moved such values by under 0.01 eV on average (under 1%), and by 0.17 eV at most.", "Energies are electronic ones, extrapolated to no smearing, with no zero-point, thermal or entropy terms and no spin–orbit coupling. They hold for this slab and coverage, and the slab's size wasn't varied for this case."], "doubts": ["Some of these results are doubtful; see the notes after them."], "reacting_bonds": {"site_and_mechanism": "the group's H moves to a surface Si atom that is bonded to its site", "bonds_to_form": ["H147–Si12"], "bonds_to_break": ["Si145–H147"]}, "outcome": "One saddle was found on the path.", "values": [{"quantity": "barrier", "definition": "The energy of the saddle less that of the surface before the step. The path itself starts 0.10 eV above the latter, and no barrier between those two was calculated.", "eV": {"r²SCAN+rVV10": 0.66, "HSE06-D3(BJ)": 0.66, "rev-vdW-DF2": 0.39, "RPBE": 0.41}, "agreement": "The slab's 3 methods with dispersion span 0.27 eV, or 41% of r²SCAN+rVV10's value.", "zero_point_term_to_add_eV": {"r²SCAN+rVV10": -0.07}}, {"quantity": "reverse barrier", "definition": "The energy of the saddle less that of the path's end.", "eV": {"r²SCAN+rVV10": 0.75, "HSE06-D3(BJ)": 0.73, "rev-vdW-DF2": 0.71, "RPBE": 0.64}, "agreement": "The slab's 3 methods with dispersion span 0.04 eV, or 5% of r²SCAN+rVV10's value.", "zero_point_term_to_add_eV": {"r²SCAN+rVV10": -0.05}}, {"quantity": "reaction energy", "definition": "The energy of the path's end less that of the surface before the step. It's negative where the step releases energy. The product is the minimum in which this path ends, and may not be the lowest.", "eV": {"r²SCAN+rVV10": -0.09, "HSE06-D3(BJ)": -0.07, "rev-vdW-DF2": -0.32, "RPBE": -0.23}, "agreement": "The slab's 3 methods with dispersion agree on the sign, and span 0.25 eV. RPBE, without dispersion, has the same sign as r²SCAN+rVV10.", "zero_point_term_to_add_eV": {"r²SCAN+rVV10": -0.02}}, {"quantity": "reaction energy to the lowest product found", "definition": "The same equation's energy, to the lowest product of a separate search over sites and conformers, which a learned potential proposed and DFT relaxed. No path to that product was calculated. This case's series take this value. Its route or site, before it relaxed: the group's H moves to a surface Si atom that is bonded to its site. In it Si12 is bonded to H147, Si24, Si28 and Si11; Si145 is bonded to H146, Si15, Si11 and Si27; H147 is bonded to Si12.", "eV": {"r²SCAN+rVV10": -0.59, "HSE06-D3(BJ)": -0.57, "rev-vdW-DF2": -0.75, "RPBE": -0.67}, "agreement": "The slab's 3 methods with dispersion agree on the sign, and span 0.18 eV, or 31% of r²SCAN+rVV10's value. RPBE, without dispersion, has the same sign as r²SCAN+rVV10."}], "rate_constants": {"about": "log₁₀ of rates in s⁻¹ over one saddle at one site, by harmonic transition-state theory. Each takes its method's energies, and r²SCAN+rVV10's quantum vibrations of the atoms that the zero-point terms cover, with those under 50 cm⁻¹ raised to that. The spread is that of the methods with dispersion. It isn't the whole error, since tunnelling, other paths, anharmonic motion and the other atoms' entropy are left out. None is given where a barrier is too low for the theory, or from a molecule that the method binds by under 3kT. They haven't been checked against measurements, and aren't rates of growth or etching.", "tables": [{"of": "From the surface before the step over the saddle.", "rates": [{"celsius": 400, "log10_per_second": {"r²SCAN+rVV10": 8.2, "HSE06-D3(BJ)": 8.3, "rev-vdW-DF2": 10.2, "RPBE": 10.1}, "spread_in_decades": 2.0}, {"celsius": 600, "log10_per_second": {"r²SCAN+rVV10": 9.3, "HSE06-D3(BJ)": 9.3, "rev-vdW-DF2": 10.8, "RPBE": 10.7}, "spread_in_decades": 1.5}, {"celsius": 800, "log10_per_second": {"r²SCAN+rVV10": 10.0, "HSE06-D3(BJ)": 10.0, "rev-vdW-DF2": 11.2, "RPBE": 11.1}, "spread_in_decades": 1.2}, {"celsius": 1000, "log10_per_second": {"r²SCAN+rVV10": 10.4, "HSE06-D3(BJ)": 10.4, "rev-vdW-DF2": 11.5, "RPBE": 11.4}, "spread_in_decades": 1.1}]}, {"of": "Backwards from the path's end over the saddle. ", "rates": [{"celsius": 400, "log10_per_second": {"r²SCAN+rVV10": 7.3, "HSE06-D3(BJ)": 7.4, "rev-vdW-DF2": 7.6, "RPBE": 8.1}, "spread_in_decades": 0.3}, {"celsius": 600, "log10_per_second": {"r²SCAN+rVV10": 8.5, "HSE06-D3(BJ)": 8.6, "rev-vdW-DF2": 8.7, "RPBE": 9.1}, "spread_in_decades": 0.2}, {"celsius": 800, "log10_per_second": {"r²SCAN+rVV10": 9.3, "HSE06-D3(BJ)": 9.4, "rev-vdW-DF2": 9.5, "RPBE": 9.8}, "spread_in_decades": 0.2}, {"celsius": 1000, "log10_per_second": {"r²SCAN+rVV10": 9.8, "HSE06-D3(BJ)": 9.9, "rev-vdW-DF2": 10.0, "RPBE": 10.2}, "spread_in_decades": 0.2}]}]}, "notes": ["HSE06-D3(BJ)'s values are less sure, since the program warned of the surface before the step, the saddle and the path's end (dispersion reference change)."], "states": {"about": "All of these are r²SCAN+rVV10's, unless a key names another method. An atom's number is its place in the cell, and a bonded neighbour is any atom within about 1.3 times the sum of the covalent radii, which at a saddle can be a mere contact. Energies count from the surface before the step, with any arriving gas far away. An imaginary wavenumber is from DFT's curvature along a direction that the optimiser's model gave, so its size is a lower limit. Stiff vibrations are the harmonic ones above 1300 cm⁻¹, of the atoms around the reacting bonds alone. Bader's charges are left out where their basins were doubtful, and on a slab with covalent bonds between like atoms, where their signs can mislead. Löwdin's are on another scale, and are too positive by the electrons that their orbitals miss, as their mean shows. Atoms' moments are Hirshfeld's. A slab's gap and edges are those of the whole thin slab at its k-points, surface states and underside included, so they aren't the material's own. Those points omit Γ, so they can overstate even the slab's gap, and serve only to compare states. The dipole is the whole cell's, and is positive where its positive end is on top.", "in_order": [{"state": "the surface before the step", "is": "a minimum", "energy_eV": 0.0, "lengths_Å": {"H147–Si12": 4.29, "Si145–H147": 1.49}, "stiff_vibrations_per_cm": [2137, 2160], "bonded_neighbours_Å": {"Si12": "Si24 2.32, Si28 2.34, Si11 2.38", "Si145": "H147 1.49, H146 1.49, Si11 2.46, Si15 2.47", "H147": "Si145 1.49"}, "loewdin_charges_e": {"Si12": 0.01, "Si145": 0.34, "H147": -0.06, "mean of all atoms": 0.04}, "moments_muB": {"cell": 0.0, "Si16": -0.56, "Si12": 0.52}, "gap_eV": {"r²SCAN+rVV10": 0.46, "HSE06-D3(BJ)": 0.79}, "band_edges_from_the_vacuum_eV": {"r²SCAN+rVV10": {"highest_filled": -5.07, "lowest_empty": -4.61}, "HSE06-D3(BJ)": {"highest_filled": -5.2, "lowest_empty": -4.41}}, "dipole_e_Å": -0.19}, {"state": "the path's start", "is": "a minimum", "energy_eV": 0.1, "lengths_Å": {"H147–Si12": 4.44, "Si145–H147": 1.49}}, {"state": "the saddle", "is": "a saddle", "energy_eV": 0.66, "lengths_Å": {"H147–Si12": 1.89, "Si145–H147": 1.64}, "angles_deg": {"Si145–H147–Si12": 110}, "imaginary_wavenumber_per_cm": 140, "stiff_vibrations_per_cm": [1372, 2105], "bonded_neighbours_Å": {"Si12": "H147 1.89, Si28 2.34, Si24 2.36, Si11 2.36, Si145 2.89", "Si145": "H146 1.50, H147 1.64, Si11 2.42, Si15 2.56, Si12 2.89", "H147": "Si145 1.64, Si12 1.89"}, "loewdin_charges_e": {"Si12": 0.22, "Si145": 0.35, "H147": -0.06, "mean of all atoms": 0.04}, "gap_eV": {"r²SCAN+rVV10": 0.54, "HSE06-D3(BJ)": 0.88}, "dipole_e_Å": -0.17}, {"state": "the path's end", "is": "a minimum", "energy_eV": -0.09, "lengths_Å": {"H147–Si12": 1.49, "Si145–H147": 3.84}, "stiff_vibrations_per_cm": [2011, 2167], "bonded_neighbours_Å": {"Si12": "H147 1.49, Si24 2.32, Si28 2.38, Si11 2.41", "Si145": "H146 1.52, Si11 2.51, Si27 2.52, Si15 2.55", "H147": "Si12 1.49"}, "loewdin_charges_e": {"Si12": 0.17, "Si145": 0.05, "H147": -0.04, "mean of all atoms": 0.04}, "gap_eV": {"r²SCAN+rVV10": 0.57, "HSE06-D3(BJ)": 0.93}, "dipole_e_Å": -0.33}]}, "structures": {"about": "Positions in Å of the reacting groups and the atoms that hold them, with the vacuum along +z. The slab is periodic in its plane, so two bonded atoms may be printed a cell apart. The minima and saddles are r²SCAN+rVV10's.", "the path's start": "Si11 8.28 7.55 14.54; Si12 10.62 7.65 14.38; Si15 8.45 11.14 14.97; Si24 11.45 5.62 13.78; Si27 7.84 9.55 13.34; Si28 11.41 9.73 13.70; Si145 7.61 9.21 16.25; H146 6.12 9.23 16.16; H147 7.98 8.98 17.68", "the saddle": "Si11 8.25 7.50 14.43; Si12 10.59 7.75 14.57; Si15 8.60 11.08 14.97; Si24 11.40 5.67 13.82; Si27 7.79 9.53 13.37; Si28 11.40 9.75 13.64; Si145 8.63 8.93 16.35; H146 8.44 8.64 17.81; H147 10.24 8.58 16.23", "the path's end": "Si11 8.41 7.44 14.49; Si12 10.79 7.62 14.85; Si15 8.54 11.38 14.80; Si24 11.42 5.70 13.70; Si27 7.82 9.52 13.46; Si28 11.40 9.67 13.84; Si145 7.62 9.30 15.96; H146 9.12 9.26 16.21; H147 11.03 7.57 16.32"}, "notes_on_the_results": {"doubts": ["A further relaxation, which began with an unpaired electron on each lone dangling bond, lowered the surface before the step by 0.10 eV in r²SCAN+rVV10, and the values use that form. The way to it wasn't calculated, and any other state with two such bonds may be too high by about as much.", "The program warned of the lowest product in HSE06-D3(BJ) (dispersion reference change)."]}, "run_times": ["relaxations with the learned potential PET-MAD and D3(BJ) (147 atoms): 54 s on 8 vCPUs (AMD EPYC).", "r²SCAN+rVV10 relaxation in our DFT code, with the learned potential PET-MAD choosing the steps, 8 runs (147 to 149 atoms): 46 to 192 s each on 16 vCPUs (AMD EPYC, Intel Xeon).", "r²SCAN+rVV10 single point in our DFT code, with a search for lower electronic states, 10 runs (147 atoms): 131 to 415 s each on 16 vCPUs (AMD EPYC, Intel Xeon).", "search for the step's paths with the learned potential PET-MAD and D3(BJ) (147 atoms): 1,589 s on 16 vCPUs (Intel Xeon).", "r²SCAN+rVV10 search for saddles and their ends in our DFT code, with the learned potential PET-MAD choosing the steps (147 atoms): 612 s on 16 vCPUs (AMD EPYC).", "rev-vdW-DF2 single point in our DFT code, with a search for lower electronic states, 2 runs (147 atoms): 135 to 177 s each on 16 vCPUs (AMD EPYC, AMD EPYC 9755).", "RPBE single point in our DFT code, with a search for lower electronic states, 2 runs (147 atoms): 96 to 191 s each on 16 vCPUs (Intel Xeon).", "HSE06-D3(BJ) single point in our DFT code, with a search for lower electronic states, 2 runs (147 atoms): 588 to 902 s each on 16 vCPUs (AMD EPYC).", "rev-vdW-DF2 single points on 2 structures in our DFT code, with a search for lower electronic states (147 atoms): 186 s on 16 vCPUs (AMD EPYC).", "RPBE single points on 2 structures in our DFT code, with a search for lower electronic states (147 atoms): 126 s on 16 vCPUs (AMD EPYC).", "HSE06-D3(BJ) single points on 2 structures in our DFT code, with a search for lower electronic states (147 atoms): 41 s on one H200.", "r²SCAN+rVV10 force constants by finite differences in our DFT code, 3 runs (147 atoms): 457 to 3,156 s each on 16 vCPUs (AMD EPYC, Intel Xeon).", "search for the lowest product with the learned potential PET-MAD and D3(BJ) (147 atoms): 423 s on 16 vCPUs (AMD EPYC)."]}